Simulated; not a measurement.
{"formula": "AcB2O4Br", "space_group": "P-1", "property": "electric field gradients and quadrupole couplings", "method": {"name": "r²SCAN", "program": "dft", "known_error": "In our tests on 74 crystals, 83 quadrupole couplings of various elements lay typically 10% from the measured ones, and within 25% four times in five, though small ones can be far off."}, "notes": ["The gradients are for atoms at rest. Vzz is the tensor's principal value of largest size. A coupling is the size of eQVzz/h, for the isotope's tabulated quadrupole moment Q (Stone, IAEA, INDC(NDS)-0833, 2021). A site's number counts its element's sites in the structure's order.", "We haven't compared a gradient at Ac with measurement, so the known error doesn't cover it.", "The values leave out spin–orbit coupling.", "The remaining notes are on the crystal's structure and ground state.", "The gap in r²SCAN is typically 20 to 30% too narrow, by our tests."], "values": {"sites": {"Ac": {"Vzz_1e21_V_per_m2": -20.7, "asymmetry": 0.46}, "B1": {"Vzz_1e21_V_per_m2": 2.66, "asymmetry": 0.42, "isotope": "11B", "quadrupole_coupling_size_MHz": 2.61, "highest_NQR_line_MHz": 1.34}, "B2": {"Vzz_1e21_V_per_m2": 2.5, "asymmetry": 0.52, "isotope": "11B", "quadrupole_coupling_size_MHz": 2.45, "highest_NQR_line_MHz": 1.28}, "O1": {"Vzz_1e21_V_per_m2": 8.87, "asymmetry": 0.35, "isotope": "17O", "quadrupole_coupling_size_MHz": 5.49, "highest_NQR_line_MHz": 1.61}, "O2": {"Vzz_1e21_V_per_m2": -6.0, "asymmetry": 0.59, "isotope": "17O", "quadrupole_coupling_size_MHz": 3.71, "highest_NQR_line_MHz": 1.05}, "O3": {"Vzz_1e21_V_per_m2": -5.33, "asymmetry": 0.73, "isotope": "17O", "quadrupole_coupling_size_MHz": 3.3, "highest_NQR_line_MHz": 0.912}, "O4": {"Vzz_1e21_V_per_m2": 8.71, "asymmetry": 0.62, "isotope": "17O", "quadrupole_coupling_size_MHz": 5.39, "highest_NQR_line_MHz": 1.52}, "Br": {"Vzz_1e21_V_per_m2": -7.48, "asymmetry": 0.78, "Vzz_axis": "at 70° to its shortest bond (to B)", "isotope": "79Br", "quadrupole_coupling_size_MHz": 55.9, "highest_NQR_line_MHz": 30.6}}}, "structure": {"cell": {"a": 4.308, "b": 6.789, "c": 8.736, "alpha": 81.81, "beta": 89.7, "gamma": 72.13}, "sites": [["Ac", "2i", 0.2211, 0.0301, 0.2155], ["B", "2i", 0.1603, 0.3524, 0.8606], ["B", "2i", 0.4415, 0.4401, 0.1803], ["O", "2i", 0.1062, 0.469, 0.1671], ["O", "2i", 0.1603, 0.1583, 0.9181], ["O", "2i", 0.3659, 0.7563, 0.8035], ["O", "2i", 0.4669, 0.3793, 0.8329], ["Br", "2i", 0.1447, 0.2176, 0.5416]], "relaxed_in": "r²SCAN", "starting_structure": "a guess, made by putting other elements into another crystal's structure, and relaxing or resizing it with learned potentials"}, "ground_state": {"method": "r²SCAN", "program": "dft", "energy_above_hull_meV_per_atom": 0, "magnetic_order": "none"}, "notes_on_the_results": {"notes": ["By Löwdin's projections, Br's p orbital along the axis of Vzz holds 1.83 electrons, and the two across it 1.77 each on average. These counts move charge from anions to cations, so they compare only between sites with like neighbours, and to about 0.03 electron. In our tests an imbalance of under 0.2 electron followed the gradient poorly."]}, "run_times": {"this_property": ["r²SCAN single point with electric field gradients (16 atoms, 180 k-points): 10 s on 16 vCPUs (AMD EPYC).", "r²SCAN single point (16 atoms, 180 k-points): 28 s on 16 vCPUs (Intel Xeon).", "Together these used 10 vCPU-minutes."]}}